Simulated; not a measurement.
{"formula": "Sr3Mo2N6", "space_group": "Imm2", "property": "Seebeck coefficient against doping and temperature", "of": {"carriers": "holes"}, "method": {"name": "Boltzmann equation at a constant relaxation time, on r²SCAN's bands with spin–orbit coupling", "program": "The DFT code and BoltzTraP2 26.3.1", "known_error": "In our only tests with gaps over 1 eV in r²SCAN, on three oxides and TiCoSb, whose gaps reach 2.2 eV, it fell short of all 14 measured coefficients, typically by a third. Our checks add no k-points between the lines that a note describes, so a value can occasionally be off by several times what they show, above all where many bands cross near an edge, as in a supercell."}, "notes": ["Each mass is that of one parabolic band with as many holes and the same conductivity or Seebeck coefficient.", "While one sign of carrier conducts, the coefficient depends on how the relaxation time changes with energy, and not on its length. The second set of values has scattering in proportion to the density of states, which in doped crystals missed measurements by more, nearly always falling short, and sometimes had the wrong sign.", "Doping only moves the Fermi level in the static crystal's bands, which is crude at 10²¹ per cm³. Phonon drag and polarons are left out, and whether the crystal can be so doped or so heated isn't calculated.", "The remaining notes are on the crystal's structure and ground state.", "The gap in r²SCAN is typically 20 to 30% too narrow, by our tests."], "caution": "Some of these results are doubtful; see the notes after them.", "values": {"net_doping_per_cm3": [1e+18, 1e+19, 1e+20, 1e+21], "seebeck_coefficient_microvolt_per_K": {"300 K": [657, 458, 261, 83], "600 K": [725, 527, 329, 139], "900 K": [754, 571, 373, 181]}, "seebeck_coefficient_with_scattering_by_density_of_states_microvolt_per_K": {"300 K": [636, 438, 241, 70], "600 K": [699, 500, 302, 108], "900 K": [665, 536, 338, 142]}, "seebeck_coefficient_by_axis_microvolt_per_K": {"a": {"300 K": [643, 444, 246, 67], "600 K": [712, 514, 316, 132], "900 K": [714, 566, 369, 183]}, "b": {"300 K": [642, 445, 252, 99], "600 K": [776, 578, 384, 220], "900 K": [863, 668, 472, 286]}, "c": {"300 K": [664, 465, 268, 88], "600 K": [729, 531, 333, 139], "900 K": [765, 569, 371, 176]}}, "conductivity_over_relaxation_time_1e18_per_ohm_m_s": {"300 K": [0.015, 0.15, 1.4, 12], "600 K": [0.012, 0.12, 1.2, 11], "900 K": [0.011, 0.1, 1.0, 9.5]}, "conductivity_over_relaxation_time_by_axis_1e18_per_ohm_m_s": {"a": {"300 K": [0.014, 0.14, 1.3, 9.7], "600 K": [0.01, 0.1, 1.0, 8.4], "900 K": [0.0086, 0.084, 0.83, 7.3]}, "b": {"300 K": [0.00076, 0.0075, 0.072, 0.6], "600 K": [0.00071, 0.0071, 0.071, 0.73], "900 K": [0.00087, 0.0087, 0.087, 0.95]}, "c": {"300 K": [0.029, 0.29, 2.9, 27], "600 K": [0.026, 0.26, 2.6, 24], "900 K": [0.022, 0.22, 2.2, 20]}}, "undoped_seebeck_coefficient_microvolt_per_K": {"900 K": -459}, "undoped_seebeck_coefficient_with_scattering_by_density_of_states_microvolt_per_K": {"900 K": -758}, "undoped_seebeck_coefficient_by_axis_microvolt_per_K": {"a": {"900 K": -754}, "b": {"900 K": 290}, "c": {"900 K": 409}}, "undoped_conductivity_over_relaxation_time_1e18_per_ohm_m_s": {"900 K": 0.0022}, "undoped_conductivity_over_relaxation_time_by_axis_1e18_per_ohm_m_s": {"a": {"900 K": 0.005}, "b": {"900 K": 7.1e-05}, "c": {"900 K": 0.0016}}, "undoped_carriers_of_each_sign_per_cm3": {"900 K": 4.9e+16}, "fermi_level_below_the_valence_band_top_eV": {"300 K": [-0.14, -0.08, -0.02, 0.08], "600 K": [-0.33, -0.21, -0.09, 0.06], "900 K": [-0.54, -0.36, -0.18, 0.02]}, "conductivity_mass_in_electron_masses": {"300 K": [1.9, 1.9, 2.0, 2.3], "600 K": [2.3, 2.3, 2.3, 2.6], "900 K": [2.7, 2.7, 2.7, 3.0]}, "seebeck_mass_in_electron_masses": {"300 K": [3.5, 3.5, 3.5, 2.9], "600 K": [3.0, 3.0, 3.0, 2.7], "900 K": [2.8, 2.8, 2.8, 2.7]}, "highest_power_factor_over_relaxation_time_1e10_W_per_m_K2_s": {"300 K": 12, "600 K": 22, "900 K": 31}, "doping_at_that_power_factor_per_cm3": {"300 K": 3e+20, "600 K": 6e+20, "900 K": 1e+21}, "seebeck_coefficient_at_that_power_factor_microvolt_per_K": {"300 K": 166, "600 K": 175, "900 K": 181}, "gap_of_these_bands_eV": 1.42}, "structure": {"cell": {"a": 3.575, "b": 20.623, "c": 4.77}, "sites": [["Sr", "2a", 0, 0, 0], ["Sr", "4d", 0, 0.1836, 0.0738], ["Mo", "4d", 0, 0.3939, 0.0537], ["N", "4d", 0, 0.0765, 0.439], ["N", "4d", 0, 0.3074, 0.9941], ["N", "4d", 0, 0.4054, 0.4257]], "relaxed_in": "r²SCAN", "starting_structure": "a guess, made by putting other elements into another crystal's structure, and relaxing or resizing it with learned potentials"}, "ground_state": {"method": "r²SCAN", "program": "dft", "energy_above_hull_meV_per_atom": 0, "magnetic_order": "none"}, "notes_on_the_results": {"notes": ["The undoped crystal's own electrons and holes change the coefficient by 10 μV/K or more up to 10¹⁸ per cm³ at 900 K, and the second set's often at heavier doping and lower temperature too. Those values hang on the gap, and on giving electrons and holes the same relaxation time. r²SCAN usually makes a gap too narrow. HSE06 gives these bands a gap of 2.00 eV.", "The bands have a gap of 1.42 eV, against a gap of 1.43 eV without spin–orbit coupling.", "Within 0.3 eV of their top, the valence bands have maxima at a point near k = (0.27, 0, 0.51) (2 valleys) and at the zone-boundary point k = (0.5, 0.5, 0.5) (one valley, 0.17 eV lower). Here k is in the reciprocal axes of the conventional cell. Valleys with a barrier of under 15 meV between them count as one. Where two bands cross, the interpolation can make the crossing look like a valley.", "The sums count the calculated bands' states within 1.2 eV of the band edges, with BoltzTraP2's limit on the Fermi function's argument (fd._FD_XMAX) set to 60. For the second set, our script finds the mean squared velocity at each energy in bins of 0.005 meV, on up to eight randomly shifted k-meshes.", "BoltzTraP2 interpolated the bands from 418 k-points that symmetry leaves distinct, and misses further points near the edges by about 1 meV. The crystal's lattice planes lie up to 10.3 Å apart, so each k-point near a band edge was put on a line of 16 across the zone, at right angles to those planes. As a check, the sums were repeated with lines of half as many, and with a Fourier series that is smoother from one line to the next, each time with other random shifts. That changes the given tables of Seebeck coefficients and conductivities by 1% or less, with a coefficient's size taken as at least 86 μV/K and at most 500.", "The undoped values hang on the gap, and the coefficient above all on the assumption that electrons and holes have the same relaxation time. At 900 K they hold only for a perfect crystal, since a real one's defects can outnumber so few carriers. At 300 and 600 K so few carriers cross the gap that they aren't given.", "The values without an axis are for grains of all orientations side by side. It can conduct under 5% as well along b as it does at best, so the coefficient there is of little use, and a few carriers of the other sign can set it.", "The highest power factor is sought among the dopings of 10¹⁷ to 10²¹ per cm³ that give the coefficient the carriers' own sign, and leave the Fermi level within 0.5 eV of the gap. At 900 K it is still rising at one of those limits.", "The remaining notes are on the crystal's structure and ground state.", "The crystal's relaxation moved far from the starting structure.", "The crystal's relaxation began in space group C2 with 11 atoms in the primitive cell, and ended within 0.03 Å of the higher symmetry of space group Imm2."]}, "run_times": {"this_property": ["r²SCAN+SOC single point with band energies, 3 runs (11 atoms, 64 k-points): from 20 s (bands at 38 k-points) to 48 s (bands at 125 k-points) on 16 vCPUs (Intel Xeon), summing to 93 s.", "r²SCAN+SOC single point with band energies (11 atoms, 64 k-points, bands at 236 k-points): 57 s on 16 vCPUs (Intel Xeon).", "BoltzTraP2, band interpolation and Boltzmann transport, 3 runs (11 atoms, 18 bands): from 17 s to 28 s (both of those: 418 irreducible k-points) on 4 vCPUs (AMD EPYC), summing to 65 s.", "BoltzTraP2, band interpolation and search for valleys (11 atoms, 18 bands, 188 irreducible k-points): 5 s on 4 vCPUs (AMD EPYC).", "Together these used 45 vCPU-minutes."]}}